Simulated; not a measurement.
{"fragment": "CH2CH(CH)O", "formula": "C3H4O", "face": "Rh(211)", "about": "Part of a network of reactions for the thermal atomic layer deposition of Rh on itself. The slab was cut from the crystal at rev-vdW-DF2's lattice (a = 3.811 Å), and is 8.4 Å thick, with its lowest 50% of atoms held. It has (111) terraces three atoms wide, between (100) steps. In rev-vdW-DF2's tests of this slab with Cl, CO and an adatom, a finer k-mesh than the energies' moved an energy of adsorption by up to 0.02 eV (1.3%), a wider cell (where the site was the same) by 0.006 eV (0.4%), and more held layers by 0.03 eV (1.7%), where the percentages are of those energies' mean size. The clean slab has no moment in rev-vdW-DF2, but r²SCAN+rVV10 has a magnetic state that is 2 meV an atom lower, which isn't used.", "method": "Plane-wave PAW DFT. rev-vdW-DF2 made the structures and vibrations, from starts that learned potentials proposed, and r²SCAN+rVV10, optB88-vdW and RPBE are single points on those structures. optB88-vdW is close kin to rev-vdW-DF2, so their agreement shows little, and RPBE has no dispersion, so it binds large fragments too weakly. A star marks what is adsorbed. Each fragment is alone in its cell on a clean face, where a film that grows is crowded and rough. Energies are electronic, with no zero-point energy unless they say so. The slab is Rh72, with its lowest 36 atoms held, in a cell of 1.07 nm² by 25 Å, with a dipole correction. Its k-mesh is 2×2 shifted for structures and 3×3 for energies, which are extrapolated from a Gaussian smearing of 0.2 eV. Each energy had a search for lower electronic states. rev-vdW-DF2's also tested for a magnet, and the other methods have spin only where it found one. Free molecules and solids were relaxed in rev-vdW-DF2 too, in cells and meshes of their own, and each method has one cutoff for them and the slab. Atoms count as bonded within 1.22 times the sum of their covalent radii plus 0.1 Å, and hollows of different stacking aren't told apart. Wavenumbers are with the slab held still, so by the reduced mass the stretch of a bond to one of its atoms is too low, by up to about half where that atom is much the lighter.", "search": "The learned potential PET-MAD relaxed 112 starts, which were made by docking it at random sites. It then tried 64 changes to the lowest. Another learned potential relaxed 144 more starts. DFT relaxed 2 of the proposed structures.", "known_errors": ["Against 9 binding energies of H, O and small molecules on Ru, Rh and Ir, derived from measurements, the mean absolute error was 0.33 eV (29% of the mean size) in rev-vdW-DF2, 0.49 (43%) in r²SCAN+rVV10, 0.33 (29%) in optB88-vdW and 0.29 (25%) in RPBE. In rev-vdW-DF2, all of them were too strong. RPBE's error is mostly that of NH₃ and two alkanes, which it binds too weakly or not at all. In rev-vdW-DF2, 7 differences between them of over 0.2 eV (0.61 on average) were 25% off, and 100% had the right sign. So rev-vdW-DF2 missed our pass mark (0.2 eV and 25%, with differences under 50% off and 85% right in sign). Trends between faces are barely tested. No measured case had a halogen, a precursor or a large ligand, or was on Mo or a compound.", "A random 75 early fragments were searched again, about three times as hard and from another seed. In rev-vdW-DF2 that found a state over 0.1 eV lower (3% of a mean formation energy) in 6 of them, by at most 0.8 eV. The larger ones among them had had about 50 to 65 starts on PET-MAD, where later ones have 112."], "first_starts_that_became_something_else_on_PET-MAD": {"CH2C(CH)O* + H*": 17, "CH2CHCHO*": 7, "CH2CHO* + CH*": 4, "CHCH2CHO*": 3, "others": 6}, "formation_energy_eV": {"reaction": "3 CH4(g) + H2O(g) → CH2CH(CH)O* + 5 H2(g)", "rev-vdW-DF2": 2.91, "r²SCAN+rVV10": 3.0, "optB88-vdW": 2.92, "RPBE": 4.76, "range": "1.85 eV, 54% of their mean size (0.09 eV without RPBE)", "signs": "agree"}, "in_rev-vdW-DF2": {"bonded": "C to 2 Rh; C to 1 Rh; O to 2 Rh", "bonds_to_the_slab_Å": {"C1–Rh(s)": [2.03, 2.05], "C5–Rh(s)": [2.1], "O8–Rh(s)": [2.05, 2.1]}, "own_bonds_Å": {"C1–H2": 1.11, "C1–C3": 1.51, "C3–H4": 1.11, "C3–C5": 1.53, "C5–H6": 1.1, "C5–H7": 1.1, "C3–O8": 1.44}, "bader_charge_e": -0.71, "bader_charges_e": {"C1": -0.23, "H2": 0.03, "C3": 0.48, "H4": 0.02, "C5": -0.12, "H6": 0.01, "H7": 0.01, "O8": -0.92}, "work_function_eV": {"clean": 5.15, "with_it": 4.83}, "d_band_centre_of_the_bonded_atoms_when_clean_eV": -1.76, "largest_move_of_a_slab_atom_Å": 0.13, "wavenumbers_cm-1": "149 233 278 328 417 437 497 578 639 680 774 821 925 936 1020 1082 1137 1193 1249 1364 2820 2912 2920 2977", "poses_and_their_eV_above_it_on_the_structures_mesh": [["C to 2 Rh; C to 1 Rh; O to 2 Rh", 0.0], ["C to 2 Rh; C to 1 Rh; O to 2 Rh", 0.09]], "structure_Å": "C1 0.00 0.00 0.75; H2 0.87 -0.33 1.35; C3 -0.69 1.18 1.39; H4 -0.98 0.93 2.43; C5 0.25 2.39 1.38; H6 1.18 2.15 1.93; H7 -0.24 3.25 1.85; O8 -1.91 1.56 0.73; Rh(s) 0.38 0.23 -1.25; Rh(s) -1.07 -1.55 -0.01; Rh(s) 0.74 2.81 -0.61; Rh(s) -1.70 1.96 -1.33; Rh(s) -3.19 0.12 0.02"}, "run_times": ["a search for a fragment's poses with the learned potential PET-MAD (80 atoms): 402 s on 16 vCPUs (AMD EPYC).", "relaxations with a learned potential, and not DFT (80 atoms): 21 s on one shared H100.", "rev-vdW-DF2 relaxation of a slab, 3 runs (72 to 80 atoms): 34 to 162 s each on 16 vCPUs (AMD EPYC, Intel Xeon).", "rev-vdW-DF2 single point on a slab, with a search for lower electronic states, 3 runs (72 to 80 atoms): 25 to 514 s each on 16 vCPUs (AMD EPYC).", "r²SCAN+rVV10 single point on a slab, with a search for lower electronic states, 2 runs (72 to 80 atoms): 122 to 1,035 s each on 16 vCPUs (AMD EPYC, Intel Xeon).", "optB88-vdW single point on a slab, with a search for lower electronic states, 2 runs (72 to 80 atoms): 38 to 170 s each on 16 vCPUs (AMD EPYC, Intel Xeon).", "RPBE single point on a slab, with a search for lower electronic states, 2 runs (72 to 80 atoms): 29 to 116 s each on 16 vCPUs (AMD EPYC, Intel Xeon).", "rev-vdW-DF2 force constants of an adsorbate by finite differences in the DFT code, 2 runs (80 atoms): 628 to 1,315 s each on 16 vCPUs (AMD EPYC, Intel Xeon)."]}